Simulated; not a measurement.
{"material": "amorphous SiO₂/largely crystalline HfO₂ with an oxide layer of Nb, at 10.9×10¹⁴ cations/cm²", "family": "thinner and thicker dipole layers between amorphous silica and largely crystalline hafnia", "design": {"dopant": "Nb", "codopant": null, "share": 50, "cations": 12}, "added_cations_1e14_per_cm2": {"Nb": 10.88}, "method": "Learned potentials made this structure. NEP89 quenched the two films, and PET-MAD relaxed them, and then, with every mass set to 25 u, melted the middle of the stack at 5000 K, held it at 3200 K for 4.5 ps, cooled it to 1400 K in 9 ps and then to 100 K, and relaxed it. r²SCAN at 500 eV (PAW, Γ point, dipole correction) then relaxed it for up to 12 steps, towards 0.12 eV/Å. Atoms tagged 0 stayed where the potentials put them, and those tagged 2 moved as one body. The undoped stacks' and crystalline oxides' values were calculated beforehand in the DFT code, with the same PAW files. A threshold shift is the vacuum step of a blank, which is the same stack with a layer of HfO₂, less this stack's. The blank's layer has as many cations as this one. What HSE06 adds to the blank is taken from a blank with eight. No cell was tested for whether bonds still join the silica to the hafnia.", "check_against_measurements": "At this dose the method failed its check. With La, Al and Y, mean shifts from the blank were 0.37 V off, where predicting no shift gives 0.29, though the three came out in the measured order. From the stack with no layer, which wasn't the check's zero, they were 0.20 V off. The measured values were interpolated or scaled from other doses, and the other elements and quantities are unchecked at this one. No measured shift was compared for Nb.", "limits": "There is no silicon channel, gate metal or fixed charge, and the layer was put at the interface by hand. The potentials have no explicit long-range electrostatics. PET-MAD's energies favour large dipoles more than r²SCAN's do, so it probably exaggerates differences between layers. The slab's free faces can set its gap. The melt's height is fixed by an assumed volume for each oxide, which the added thickness mostly repeats.", "note": "This is one small glass. Its step scatters from glass to glass by 0.6 to 1.2 V, depending on the layer, so only the mean of many is a prediction. A state's shares are as the DFT code divides it among the atoms, and another division would give other shares.", "zero_of_the_shifts": "The blank only adds HfO₂ to HfO₂, which should shift nothing, yet its vacuum step lies 0.41 ± 0.05 V from that of the stack with no layer, for an unknown cause. So the zero of these shifts is unsure by about that much, and those from the blank were mostly more negative than the measured ones.", "threshold_shift_of_all_cells_V": {"mean": -0.447, "standard_error": 0.063, "cells": 127, "mean_from_the_stack_with_no_layer": -0.03}, "r2SCAN": {"vacuum_step_hafnia_less_silica_eV": -0.583, "slab_gap_eV": 2.872, "highest_filled_state_shares": {"O": 0.95, "Si": 0.0, "Hf": 0.05, "Nb": 0.01}, "lowest_empty_state_shares": {"O": 0.31, "Si": 0.0, "Hf": 0.03, "Nb": 0.67}, "threshold_shift_V": -0.653, "largest_force_left_eV_per_angstrom": 0.219, "dopants": {"Nb": {"effective_coordination_number": 4.85, "oxygen_bond_angstrom": 1.931, "share_of_its_oxygens_on_Si": 0.13, "share_of_its_oxygens_on_Hf": 0.38}}, "Si_O_Si_bridges": 45, "oxygens_on_one_Si": 5, "O_O_bonds": 0}, "structure_from_the_learned_potentials": {"cell_angstrom": [10.5, 10.5, 31.0], "elements": "O Si O O Si Si O O O O O Si O Si O Si O O Si O O O O Si Si O Si O Si O Si O O O Si Si O O Si O O O Si O Si O Si Si Si O O O Si Si O O O Si O O O O O O O Si O O O O O O O O O Hf Hf O O O O O O O O Hf O O O O O O O Hf O O O O O O Hf Hf O O O O Hf O Hf Hf O O O Hf Hf O O O O Hf O O O Hf O Hf O O O Hf Hf Hf O Hf O Hf O Hf Hf Hf Hf O O Hf O O O O O O O Nb O O O O O Nb O O O O O Nb O Nb O O Nb Nb O O O Nb O O O O O Nb Nb O Nb O Nb Nb", "tags": "100000110010011000101101101111001010101110010001001100001110001000001010212211122222122112221212211112211111122111121221112122222222221111221111111111111111111111111111111111111111111111", "positions_angstrom": [[8.318, 9.375, 9.46], [5.124, 1.172, 6.067], [5.323, 3.706, 8.405], [8.865, 1.651, 5.77], [7.66, 2.62, 6.288], [10.136, 1.412, 6.74], [9.604, 2.261, 20.337], [3.456, 0.323, 10.494], [8.237, 4.099, 6.036], [4.528, 6.225, 8.411], [7.944, 2.716, 14.842], [8.641, 9.618, 7.897], [7.549, 8.554, 5.045], [2.842, 1.049, 11.846], [2.826, 2.626, 11.545], [0.167, 6.698, 8.431], [8.772, 8.165, 7.195], [3.753, 8.69, 8.872], [2.82, 9.939, 9.262], [9.89, 0.076, 7.618], [0.847, 3.427, 9.987], [3.514, 0.833, 13.288], [0.75, 8.021, 7.634], [9.745, 7.456, 11.328], [0.457, 10.33, 10.839], [2.434, 0.303, 7.93], [7.346, 8.505, 10.458], [8.187, 7.24, 11.032], [2.154, 3.886, 10.808], [3.257, 4.452, 9.789], [5.025, 7.752, 8.455], [9.002, 6.321, 5.226], [6.388, 1.88, 10.143], [10.246, 2.674, 7.768], [7.628, 2.371, 11.13], [6.013, 2.256, 8.602], [8.384, 1.128, 11.914], [3.163, 4.462, 7.007], [10.137, 2.547, 9.437], [1.675, 4.962, 11.922], [7.16, 9.388, 11.816], [3.552, 1.296, 5.686], [1.809, 5.321, 6.705], [3.431, 7.903, 16.802], [9.44, 5.14, 6.254], [1.423, 5.681, 8.258], [2.34, 0.419, 6.321], [0.63, 5.319, 13.11], [8.935, 7.883, 5.586], [7.305, 10.165, 7.172], [1.407, 9.411, 9.925], [10.277, 6.631, 12.571], [4.047, 4.688, 8.399], [1.264, 8.144, 6.085], [5.156, 1.198, 7.705], [0.493, 4.634, 5.985], [6.08, 7.99, 9.658], [8.412, 10.146, 12.522], [8.772, 3.042, 10.169], [9.471, 5.82, 7.732], [0.996, 1.225, 5.915], [10.416, 8.448, 5.182], [9.841, 9.248, 11.618], [2.024, 6.709, 5.839], [6.22, 2.295, 5.576], [6.49, 9.203, 6.124], [7.465, 2.416, 7.893], [5.609, 8.139, 6.979], [10.499, 7.094, 9.971], [2.268, 9.375, 5.798], [10.312, 1.002, 9.958], [5.518, 10.246, 5.389], [4.471, 5.06, 25.905], [6.642, 1.14, 19.437], [6.956, 10.309, 24.137], [8.43, 3.31, 25.524], [6.873, 6.719, 21.733], [0.2, 8.576, 22.184], [8.447, 7.489, 20.815], [1.706, 3.306, 24.139], [4.473, 8.558, 25.902], [6.953, 3.311, 24.142], [9.678, 3.318, 23.937], [4.474, 1.559, 25.902], [3.109, 8.535, 22.016], [5.841, 5.06, 24.432], [4.431, 10.312, 23.945], [7.156, 10.134, 16.028], [6.323, 6.862, 16.851], [1.706, 6.806, 24.141], [2.031, 1.554, 25.952], [9.726, 1.562, 25.89], [2.042, 2.999, 14.475], [0.592, 5.057, 24.424], [3.205, 2.101, 21.717], [7.285, 8.561, 25.953], [2.03, 5.054, 25.954], [0.43, 4.688, 22.351], [8.329, 5.408, 22.355], [0.446, 1.852, 22.37], [8.978, 3.555, 21.875], [0.595, 8.556, 24.421], [4.427, 6.812, 23.946], [5.242, 9.213, 17.994], [5.433, 1.722, 17.194], [7.371, 9.261, 19.331], [0.131, 5.026, 18.554], [3.414, 3.393, 16.545], [1.561, 8.566, 20.381], [0.596, 1.556, 24.421], [7.286, 1.559, 25.952], [3.202, 7.552, 19.544], [3.034, 0.513, 16.096], [6.549, 10.274, 21.051], [1.711, 3.382, 21.326], [2.031, 8.558, 25.952], [10.08, 9.601, 19.871], [6.955, 6.809, 24.142], [1.708, 10.307, 24.136], [10.114, 6.484, 21.595], [6.104, 4.368, 16.06], [4.623, 10.177, 20.514], [9.724, 5.062, 25.898], [5.002, 3.253, 21.605], [9.726, 8.558, 25.893], [8.432, 6.808, 25.525], [4.426, 3.315, 23.947], [9.678, 6.811, 23.936], [7.284, 5.059, 25.955], [3.176, 3.306, 25.531], [8.432, 10.308, 25.522], [5.843, 1.559, 24.43], [9.681, 10.31, 23.936], [3.178, 10.306, 25.528], [1.7, 10.477, 21.054], [8.091, 2.538, 19.146], [8.677, 6.453, 18.132], [3.668, 6.64, 21.61], [3.178, 6.806, 25.531], [5.844, 8.56, 24.43], [3.507, 0.082, 21.977], [5.616, 5.176, 22.314], [3.284, 4.615, 21.628], [10.131, 0.101, 21.697], [1.801, 9.516, 18.424], [8.376, 1.003, 17.609], [10.182, 4.028, 13.506], [4.552, 3.179, 19.585], [0.59, 3.966, 16.503], [8.8, 10.0, 14.035], [5.616, 1.387, 22.297], [3.404, 1.96, 14.895], [9.197, 8.947, 17.238], [6.429, 5.657, 13.792], [1.684, 6.627, 21.313], [8.673, 5.072, 15.572], [1.28, 5.777, 14.501], [7.638, 5.249, 17.121], [1.306, 0.483, 12.027], [7.179, 3.246, 21.001], [6.729, 4.105, 18.463], [0.585, 9.534, 15.8], [0.146, 7.153, 19.512], [5.427, 6.69, 15.077], [9.044, 3.815, 17.768], [6.58, 3.772, 14.141], [7.048, 3.345, 12.267], [5.453, 6.821, 20.22], [6.398, 0.182, 17.706], [2.188, 9.409, 16.695], [5.012, 2.808, 14.233], [10.068, 1.544, 15.594], [5.182, 8.217, 14.337], [9.775, 3.383, 15.271], [1.661, 5.973, 17.374], [8.234, 0.465, 21.766], [1.433, 3.867, 19.449], [6.203, 8.544, 22.298], [9.571, 4.877, 20.286], [9.073, 10.412, 16.024], [4.903, 3.622, 17.856], [3.8, 5.743, 15.108], [8.992, 8.319, 19.003], [4.368, 5.486, 17.97], [2.268, 5.004, 15.978], [4.593, 7.378, 18.352]]}, "structure_after_r2SCAN": {"cell_angstrom": [10.5, 10.5, 31.0], "elements": "O Si O O Si Si O O O O O Si O Si O Si O O Si O O O O Si Si O Si O Si O Si O O O Si Si O O Si O O O Si O Si O Si Si Si O O O Si Si O O O Si O O O O O O O Si O O O O O O O O O Hf Hf O O O O O O O O Hf O O O O O O O Hf O O O O O O Hf Hf O O O O Hf O Hf Hf O O O Hf Hf O O O O Hf O O O Hf O Hf O O O Hf Hf Hf O Hf O Hf O Hf Hf Hf Hf O O Hf O O O O O O O Nb O O O O O Nb O O O O O Nb O Nb O O Nb Nb O O O Nb O O O O O Nb Nb O Nb O Nb Nb", "tags": "100000110010011000101101101111001010101110010001001100001110001000001010212211122222122112221212211112211111122111121221112122222222221111221111111111111111111111111111111111111111111111", "positions_angstrom": [[8.312, 9.39, 9.448], [5.124, 1.172, 6.067], [5.323, 3.706, 8.405], [8.865, 1.651, 5.77], [7.66, 2.62, 6.288], [10.136, 1.412, 6.74], [9.772, 2.465, 19.84], [3.515, 0.37, 10.401], [8.237, 4.099, 6.036], [4.528, 6.225, 8.411], [8.107, 2.774, 14.619], [8.641, 9.618, 7.897], [7.549, 8.554, 5.045], [2.95, 1.074, 11.782], [2.797, 2.639, 11.459], [0.167, 6.698, 8.431], [8.772, 8.165, 7.195], [3.753, 8.69, 8.872], [2.841, 9.945, 9.251], [9.89, 0.076, 7.618], [0.834, 3.542, 9.973], [3.837, 0.864, 13.088], [0.75, 8.021, 7.634], [9.761, 7.526, 11.312], [0.551, 10.366, 10.846], [2.434, 0.303, 7.93], [7.336, 8.53, 10.448], [8.198, 7.299, 11.056], [2.16, 3.943, 10.8], [3.267, 4.47, 9.771], [5.025, 7.752, 8.455], [9.002, 6.321, 5.226], [6.389, 1.917, 10.141], [10.246, 2.674, 7.768], [7.66, 2.464, 11.045], [6.013, 2.256, 8.602], [8.393, 1.222, 11.827], [3.163, 4.462, 7.007], [10.19, 2.584, 9.429], [1.758, 5.082, 11.868], [7.151, 9.471, 11.756], [3.552, 1.296, 5.686], [1.809, 5.321, 6.705], [3.826, 7.841, 16.194], [9.44, 5.14, 6.254], [1.423, 5.681, 8.258], [2.34, 0.419, 6.321], [0.76, 5.473, 13.088], [8.935, 7.883, 5.586], [7.305, 10.165, 7.172], [1.441, 9.412, 9.914], [10.342, 6.74, 12.543], [4.047, 4.688, 8.399], [1.264, 8.144, 6.085], [5.156, 1.198, 7.705], [0.493, 4.634, 5.985], [6.086, 7.985, 9.648], [8.433, 10.231, 12.375], [8.791, 3.074, 10.056], [9.471, 5.82, 7.732], [0.996, 1.225, 5.915], [10.416, 8.448, 5.182], [9.857, 9.326, 11.538], [2.024, 6.709, 5.839], [6.22, 2.295, 5.576], [6.49, 9.203, 6.124], [7.465, 2.416, 7.893], [5.609, 8.139, 6.979], [10.474, 7.129, 9.946], [2.268, 9.375, 5.798], [10.423, 1.058, 9.977], [5.518, 10.246, 5.389], [4.716, 5.182, 25.441], [6.809, 1.272, 19.079], [7.2, 10.431, 23.674], [8.675, 3.431, 25.06], [7.126, 6.801, 21.285], [0.43, 8.697, 21.727], [8.674, 7.644, 20.388], [1.95, 3.428, 23.675], [4.718, 8.68, 25.438], [7.197, 3.432, 23.678], [9.923, 3.44, 23.473], [4.718, 1.681, 25.438], [3.306, 8.656, 21.61], [6.085, 5.182, 23.968], [4.676, 10.433, 23.481], [7.228, 10.241, 15.741], [6.469, 7.015, 16.518], [1.95, 6.928, 23.677], [2.276, 1.676, 25.488], [9.97, 1.683, 25.427], [2.209, 2.894, 14.152], [0.837, 5.178, 23.96], [3.438, 2.21, 21.262], [7.53, 8.682, 25.489], [2.275, 5.176, 25.49], [0.646, 4.8, 21.884], [8.559, 5.526, 21.945], [0.673, 1.98, 21.888], [9.206, 3.674, 21.431], [0.84, 8.677, 23.958], [4.672, 6.933, 23.482], [5.283, 9.35, 17.609], [5.602, 1.911, 16.844], [7.552, 9.378, 18.862], [0.329, 5.203, 18.151], [3.518, 3.521, 16.282], [1.814, 8.668, 19.9], [0.84, 1.677, 23.957], [7.531, 1.68, 25.488], [3.518, 7.617, 19.207], [3.378, 0.59, 15.849], [6.781, 10.39, 20.668], [1.949, 3.507, 20.897], [2.276, 8.679, 25.488], [10.289, 9.748, 19.404], [7.199, 6.931, 23.678], [1.953, 10.428, 23.672], [10.345, 6.62, 21.174], [6.214, 4.429, 15.866], [4.861, 10.264, 20.101], [9.969, 5.183, 25.434], [5.232, 3.378, 21.197], [9.97, 8.68, 25.429], [8.676, 6.929, 25.062], [4.67, 3.436, 23.483], [9.923, 6.932, 23.473], [7.528, 5.181, 25.491], [3.421, 3.427, 25.067], [8.677, 10.429, 25.058], [6.088, 1.68, 23.967], [9.926, 10.432, 23.473], [3.423, 10.427, 25.064], [1.927, 10.586, 20.568], [8.203, 2.72, 18.747], [8.969, 6.611, 17.654], [3.86, 6.766, 21.22], [3.422, 6.927, 25.067], [6.088, 8.681, 23.966], [3.716, 0.197, 21.531], [5.823, 5.32, 21.846], [3.496, 4.74, 21.239], [10.384, 0.202, 21.25], [2.064, 9.406, 17.954], [8.466, 1.141, 17.261], [10.358, 4.176, 13.497], [4.794, 3.356, 19.214], [0.883, 4.219, 16.195], [8.92, 10.065, 13.851], [5.862, 1.493, 21.85], [3.652, 2.077, 14.643], [9.493, 9.088, 16.795], [6.501, 5.886, 13.67], [1.911, 6.73, 20.887], [8.585, 5.171, 15.127], [1.468, 6.029, 14.4], [7.737, 5.485, 16.752], [1.442, 0.444, 12.039], [7.378, 3.388, 20.605], [6.944, 4.381, 18.164], [1.021, 9.54, 15.318], [0.334, 7.296, 19.151], [5.294, 6.98, 14.738], [9.209, 3.901, 17.225], [6.786, 4.013, 13.958], [7.207, 3.573, 12.096], [5.852, 6.896, 19.633], [6.464, 0.318, 17.375], [2.545, 9.427, 16.218], [5.201, 3.053, 13.954], [10.299, 1.632, 15.417], [5.057, 8.339, 13.72], [9.86, 3.448, 15.209], [1.799, 6.328, 17.175], [8.493, 0.616, 21.284], [1.635, 4.052, 19.05], [6.416, 8.623, 21.83], [9.718, 5.044, 19.842], [9.162, 10.577, 15.754], [5.065, 3.774, 17.453], [3.932, 5.702, 14.594], [9.206, 8.453, 18.595], [4.379, 5.608, 17.471], [2.529, 5.298, 15.858], [4.913, 7.467, 18.002]]}, "run_times": ["melt and quench of 2 cells with the learned potential PET-MAD, 64 runs (186 atoms): 3,165 to 6,610 s each on 4 vCPUs (AMD EPYC, Intel Xeon).", "r²SCAN relaxation, 128 runs (186 atoms): 113 to 1,153 s each on 16 vCPUs (AMD EPYC, Intel Xeon).", "HSE06 single point, 4 runs (186 atoms): 591 to 1,228 s each on 16 vCPUs (AMD EPYC, Intel Xeon)."]}